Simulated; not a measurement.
{"formula": "Zr3C2N", "space_group": "C2/c", "property": "Bader charges", "method": {"name": "r²SCAN, with Bader's analysis of the density", "program": "our DFT code", "known_error": "In our tests on over 100 crystals, our DFT code's and VASP's mean charges of an element differed by 0.01 e in the median, and by about 0.3 e at most, in perchlorates, where our DFT code's match a calculation with all the electrons."}, "notes": ["A Bader charge is not an oxidation state: in a salt it's usually smaller, and in an alloy it also counts how the atoms share the space.", "Our own script averages the atoms' charges, and gives any maximum of the density on a bond between two like atoms of a non-metal or metalloid to those atoms.", "Electrons between the atoms, as in an electride, count as an atom's unless the density has a maximum there."], "values": {"mean_charges_e": {"Zr": 2.03, "C": -2.1, "N": -1.89}, "mean_basin_volumes_Å3": {"Zr": 11.4, "C": 14.5, "N": 13.2}}, "structure": {"cell": {"a": 5.722, "b": 9.904, "c": 5.723, "beta": 109.52}, "sites": [["Zr", "4c", 0.25, 0.25, 0], ["Zr", "8f", 0.249, 0.0837, 0.5009], ["C", "4e", 0, 0.2498, 0.25], ["C", "4e", 0, 0.9164, 0.25], ["N", "4e", 0, 0.5843, 0.25]], "relaxed_in": "r²SCAN", "starting_structure": "a calculated one from the Alexandria database"}, "ground_state": {"method": "r²SCAN", "program": "our DFT code", "energy_above_hull_meV_per_atom": 0, "magnetic_order": "none"}, "run_times": {"this_property": ["Our DFT code, r²SCAN single point with Bader charges (12 atoms, 576 k-points): 13 s on 16 vCPUs (AMD EPYC)."]}}